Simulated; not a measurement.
{"formula": "BaCuScS3", "space_group": "Cmcm", "property": "barrier to an ion's migration", "of": {"ion": "Cu", "charge": 1, "mechanism": "interstitial", "path": "the easiest"}, "method": {"name": "r²SCAN in a supercell, on paths from nudged elastic bands in the learned potential PET-MAD", "program": "The DFT code, with UPET 0.3.1 and ASE 3.30 for the paths", "known_error": "For insulators' own interstitials we have compared only four barriers with measurements, and plain r²SCAN was 0.2 to 0.4 eV too low for F in three fluorites, and 0.06 for Ag in AgBr."}, "notes": ["The barrier is the least energy, above the lowest form of one isolated interstitial, at which the hops that were found join into an endless path. The energy to make the interstitial, its binding to other defects, and zero-point motion are left out.", "The supercell has 72 atoms and repeats every 11.7 Å, with the crystal's lattice held. The interstitial is made by adding Cu⁺, against a uniform background charge, so no polaron goes with it.", "The potential's own figures, the hops' lengths, the neighbours at the saddle and the size corrections come from structures that the learned potential PET-MAD relaxed and DFT didn't. The potential was trained on r²SCAN, and has no notion of charge.", "Each energy has its own size correction, for the strain between the defect and its periodic copies, which the potential finds in a cell of 288 atoms.", "The search follows a limited number of forms and hops, and can miss a lower path.", "Fixed settings of the search for hops, unless a run says otherwise: BFGS relaxes the defect's forms to 0.015 eV/Å or for 150 steps, whichever comes first. Each hop is first relaxed halfway along, in up to 5 of the roomiest ways past the atoms in between. Only hops that may bear on a barrier, and a few more, get a band, by one of those ways. Another way gets one only if its middle lies below that band's top, so a lower way can be missed. A band starts with 5 to 9 images between its ends, and has springs of 1 eV/Å² and the improved tangent. FIRE moves it to 0.3 eV/Å or for 25 steps, and then, with its top image climbing and looser limits for the others, to 0.04 eV/Å or for 80 steps. A band that passes a resting place is split there. A top image that hasn't settled is then moved on its own, by BFGS. A hop is given up if its ends relax to other places, if over 0.12 eV/Å is left on its top image, or if an atom jumps over 2.2 Å between images. In a larger cell BFGS relaxes each form and saddle to 0.01 eV/Å or for 110 steps, with a saddle kept from moving along its unstable mode, or along its band if none is found. It counts as lost there if its fastest atom's distance to one of its 4 nearest neighbours changes by over 0.3 Å. Any band still running 120 minutes into the search is stopped, and so is any relaxation at 180 minutes.", "Fixed settings of the denser bands in PET-MAD: up to 12 hops that still have no saddle, and may decide the easiest path or the barrier that was asked for, get such bands from two starts, and keep the lower. Those have 7 to 35 images between their ends, whatever number the run has set, and springs of 5 eV/Å². FIRE moves them whole for up to 250 steps, and only then do their top images climb, by BFGS. They are given up 220 minutes into the search, and in this potential the search's other two limits on time are 180 minutes longer than usual.", "Fixed settings of DFT's correction of a hop: it takes up to 10 quasi-Newton steps, which start from the potential's force constants and move no atom over 0.2 Å. They end once the next is predicted to change the energy by under 0.02 eV, or 0.06 after the last that is allowed, and that change is added. A saddle whose first forces reach 0.15 eV/Å (rms) is also tested by a step off it, if any step is left.", "The remaining notes are on the crystal's structure and ground state.", "r²SCAN puts Cu's and Ag's filled d levels too high, so such a compound's gap is typically 0.6 to 1.1 eV too narrow, and can close."], "caution": "Some of these results are doubtful; see the notes after them.", "structure": {"cell": {"a": 3.894, "b": 13.446, "c": 9.804}, "sites": [["Ba", "4c", 0, 0.256, 0.25], ["Cu", "4c", 0, 0.5329, 0.25], ["Sc", "4a", 0, 0, 0], ["S", "4c", 0, 0.9375, 0.25], ["S", "8f", 0, 0.3732, 0.5544]], "relaxed_in": "r²SCAN", "starting_structure": "a calculated one from the Materials Project"}, "values": {"barrier_eV": 0.41, "path_crosses_the_crystal": "along a", "hops_calculated_in_DFT": [{"between": "form A and form A", "length_Å": 2.42, "saddle_above_the_lowest_form_eV": 0.41}], "neighbours_of_the_moving_ion": {"at_the_limiting_saddle": "2 S at 2.11 Å and 2 Ba at 3.02 Å", "nearest_other_atom_there": "S at 3.34 Å", "nearest_S_there_had_they_not_moved": "1.99 Å"}, "size_correction_in_the_barrier_eV": -0.01, "by_the_learned_potential_alone": {"barrier_eV": 0.45, "energies_along_the_limiting_hop_without_size_correction_eV": [0.0, 0.13, 0.37, 0.46, 0.38, 0.15, 0.01], "limiting_hop_bows_by_Å": 0.0}}, "ground_state": {"method": "r²SCAN", "program": "dft", "energy_above_hull_meV_per_atom": 0, "magnetic_order": "none"}, "notes_on_the_results": {"notes": ["As the potential relaxes it, without DFT, the interstitial can rest in several forms. Form A is at (0.00, 0.20, 0.52), with 3 S at 2.27 Å, 1 more S at 2.80 Å, 1 Sc at 2.80 Å and 3 Ba at 3.11 to 3.21 Å. Form B, which is 0.79 eV higher, is at (0.00, 0.43, 0.14), with 3 S at 2.17 to 2.33 Å, 1 more S at 2.70 Å, 2 Sc at 2.66 to 2.76 Å, 1 Ba at 2.96 Å and 1 Cu at 2.32 Å.", "For the interstitial and the saddle, DFT's energy is that of a structure which the potential relaxed and DFT didn't, since DFT's forces on it were already small.", "On the potential's interstitial and saddle, r²SCAN found forces of 0.04 eV/Å (rms), for which the change from relaxing, under 0.02 eV, was only estimated.", "Of 18 candidate hops, the potential has a finished band for 14. The search dropped 3 of the 18 beforehand, for lying over about 5 eV halfway or for sliding to another resting place. With no correction for the cell's size, it has the limiting hop's top at 0.46 eV. The lowest hops that this calculation left to the potential are one from form B to form B, in which 2 atoms move together, by 1.77 and 1.77 Å, with its top at 1.08 eV; one from form A to form B, of 2.77 Å, at 1.16 eV; one from form A to form B, in which 2 atoms move, but not in step, by 3.99 and 1.77 Å, at 1.55 eV. Those with no finished band include one from form A to form B, in which 2 atoms move, by 4.24 and 1.77 Å, whose roughly relaxed middle lies at 1.92 eV.", "By the potential alone, on structures that it relaxed and with its size corrections, joining hops into one network in the ac plane takes 0.71 eV more than its own easiest path.", "Joining hops into one network in all three directions takes 1.49 eV, by a calculation that rests partly on structures which only the potential relaxed.", "In the supercell the potential has 0.46 eV for the saddle that limits its own easiest path, and on the same structures, with no atom moved, a second potential, PET-OMat, has 0.46 eV."]}, "run_times": {"this_property": ["The learned potential PET-MAD, relaxations and nudged elastic bands for an interstitial's hops, then single points of the smaller cell in PET-OMat (73 atoms, at least 14 paths, minima and saddles relaxed again with 289 atoms): 45 min on 16 vCPUs (AMD EPYC).", "The learned potential PET-MAD, finite-difference Hessian to precondition DFT's steps, 2 runs (73 atoms): 48 to 50 s each on 4 vCPUs (AMD EPYC).", "r²SCAN single point, 2 runs (73 atoms, 1 k-point, charged cell): 28 s each on 4 vCPUs (AMD EPYC).", "Together these used 12 vCPU-hours."]}}